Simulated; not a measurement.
{"material": "amorphous SiO₂/largely crystalline HfO₂ with an oxide layer of 75% Gd and 25% Lu", "family": "dipole layers between amorphous silica and largely crystalline hafnia", "design": {"dopant": "Gd", "codopant": "Lu", "share": 25}, "added_cations_1e14_per_cm2": {"Gd": 5.44, "Lu": 1.81}, "method": "Learned potentials made this structure. NEP89 quenched the two films, and PET-MAD relaxed them, and then, with every mass set to 25 u, melted the middle of the stack at 5000 K, held it at 3200 K for 4.5 ps, cooled it to 1400 K in 9 ps and then to 100 K, and relaxed it. r²SCAN in VASP at 420 eV (PAW, Γ point, dipole correction) then relaxed it for up to 12 steps, towards 0.12 eV/Å. Atoms tagged 0 stayed where the potentials put them, and those tagged 2 moved as one body. A threshold shift is the vacuum step of a blank, which is the same stack with a layer of HfO₂, less this stack's. The learned potential is poor for open 4f shells, so it melted Y in place of Gd, and only the DFT relaxation tells the two apart. There Gd is trivalent, with its 4f electrons held in the core, so their levels are left out of the gap. Our DFT code has no PAW file of Eu, Gd or Yb with 4f in the core, so VASP calculated these cells. The undoped ones are our DFT code's.", "check_against_measurements": "This method missed its check: for six elements, differences between mean shifts were 0.32 V off, where 0.25 was allowed and predicting no change gives 0.44. That supports a large change's direction, and not its size. The other quantities are unchecked. Measured with Gd alone, in other stacks: about −0.35 V from a cap of unknown dose, though +0.11 V without the gate's silicon overlayer (Caraveo-Frescas et al., Applied Physics Letters, 2012). No measured shift was compared for Lu.", "limits": "There is no silicon channel, gate metal or fixed charge, and the layer was put at the interface by hand. The potentials have no explicit long-range electrostatics. PET-MAD's energies favour large dipoles more than r²SCAN's do, so it probably exaggerates differences between layers. The slab's free faces can set its gap. The melt's height is fixed by an assumed volume for each oxide, which the added thickness mostly repeats.", "note": "This is one small glass. Its step scatters from glass to glass by 0.6 to 1.2 V, depending on the layer, so only the mean of many is a prediction. A state's shares are of its weight inside VASP's PAW spheres, and another division would give other shares.", "zero_of_the_shifts": "The blank only adds HfO₂ to HfO₂, which should shift nothing, yet its vacuum step lies 0.26 ± 0.05 V from that of the stack with no layer, for an unknown cause. So the zero of these shifts is unsure by about that much, and those from the blank were mostly more negative than the measured ones.", "threshold_shift_of_all_cells_V": {"mean": -0.464, "standard_error": 0.085, "cells": 128, "mean_from_the_stack_with_no_layer": -0.2}, "r2SCAN": {"vacuum_step_hafnia_less_silica_eV": -2.408, "slab_gap_eV": 3.261, "highest_filled_state_shares": {"Si": 0.0, "O": 0.97, "Hf": 0.0, "Lu": 0.0, "Gd": 0.02}, "lowest_empty_state_shares": {"Si": 0.0, "O": 0.19, "Hf": 0.81, "Lu": 0.0, "Gd": 0.0}, "threshold_shift_V": 0.881, "largest_force_left_eV_per_angstrom": 0.281, "dopants": {"Gd": {"effective_coordination_number": 5.62, "oxygen_bond_angstrom": 2.31, "share_of_its_oxygens_on_Si": 0.7, "share_of_its_oxygens_on_Hf": 0.37}, "Lu": {"effective_coordination_number": 4.73, "oxygen_bond_angstrom": 2.139, "share_of_its_oxygens_on_Si": 0.6, "share_of_its_oxygens_on_Hf": 0.5}}, "Si_O_Si_bridges": 39, "oxygens_on_one_Si": 19, "O_O_bonds": 0}, "structure_from_the_learned_potentials": {"cell_angstrom": [10.5, 10.5, 29.0], "elements": "Si Si O O Si O Si O Si Si O O O O O O Si O O Si O O Si O O O O O Si O O O O Si O O Si Si O O Si O Si Si O O Si Si O O O O O O Si O O O O O O O Si O O Si O Si Si O O Si O O O Hf Hf O Hf Hf O Hf Hf O O O O O O Hf O O O O O O O O O Hf Hf O O O Hf Hf O O O Hf O O O O Hf O Hf O O Hf Hf O Hf Hf Hf Hf O O O O O Hf O Hf O O O O O Hf O O O Hf O O Lu O Gd Gd Gd O O Gd O Gd O O O O Lu Gd O O", "tags": "10101111000111100010000110110000000110011110001110101001110001100001000111221222111212212211122122212112111212222121112212112121112222112121112211111111111111111111", "positions_angstrom": [[10.09, 1.608, 12.101], [3.743, 7.962, 6.122], [8.108, 4.551, 14.762], [6.683, 7.696, 8.017], [1.181, 6.368, 16.726], [1.308, 7.99, 9.364], [7.872, 10.253, 10.999], [2.716, 5.627, 9.2], [7.82, 4.75, 7.175], [2.595, 2.684, 7.451], [5.491, 1.182, 6.288], [7.267, 7.386, 13.902], [9.709, 6.295, 12.596], [8.489, 1.098, 11.836], [6.359, 10.275, 10.449], [7.615, 5.301, 8.693], [2.109, 6.927, 8.431], [10.08, 1.79, 8.287], [6.377, 6.663, 10.477], [6.416, 6.373, 8.901], [4.412, 10.348, 8.25], [3.906, 3.559, 7.77], [4.159, 0.345, 6.714], [8.88, 9.914, 9.798], [7.68, 9.218, 12.238], [9.396, 4.462, 7.011], [4.051, 2.709, 12.665], [3.972, 0.645, 10.562], [6.806, 7.455, 6.405], [1.114, 6.364, 7.299], [6.284, 1.548, 8.784], [2.072, 2.208, 8.887], [2.573, 7.153, 5.27], [4.028, 4.717, 8.891], [5.128, 5.672, 8.238], [0.188, 2.272, 10.73], [10.252, 8.909, 9.478], [6.64, 1.864, 7.219], [7.368, 5.939, 6.149], [6.479, 3.815, 12.219], [4.194, 1.377, 13.651], [9.778, 2.789, 13.206], [4.169, 5.899, 14.178], [9.496, 8.738, 6.477], [3.752, 9.564, 5.822], [1.523, 3.654, 6.778], [8.008, 8.838, 13.778], [0.683, 1.523, 9.388], [4.481, 4.08, 10.353], [0.493, 5.216, 5.082], [10.112, 8.284, 11.029], [6.892, 3.44, 6.942], [4.601, 5.418, 12.647], [9.544, 8.254, 8.038], [1.056, 6.641, 5.707], [5.797, 3.183, 15.543], [0.835, 10.38, 9.579], [5.79, 1.078, 13.827], [3.296, 7.754, 7.686], [2.926, 1.389, 6.56], [8.011, 1.134, 6.822], [0.648, 0.469, 12.468], [4.857, 3.926, 11.931], [10.473, 7.84, 5.524], [5.292, 7.533, 5.789], [9.605, 1.288, 6.793], [10.063, 10.273, 6.412], [5.215, 0.499, 9.543], [0.107, 3.94, 6.074], [7.954, 8.522, 5.935], [10.096, 2.412, 5.685], [10.399, 7.817, 12.541], [1.176, 2.236, 20.212], [0.093, 7.021, 17.755], [1.969, 3.929, 22.101], [8.689, 0.428, 23.483], [1.514, 3.96, 19.066], [4.688, 7.434, 21.908], [3.442, 0.43, 23.493], [6.103, 2.18, 22.382], [2.229, 7.598, 19.348], [10.299, 7.44, 19.618], [9.065, 0.053, 19.994], [9.94, 3.933, 21.897], [5.886, 2.224, 20.375], [9.939, 0.431, 21.901], [4.738, 2.184, 23.859], [9.992, 3.671, 18.411], [4.688, 0.434, 21.905], [0.856, 5.68, 22.383], [1.479, 8.152, 12.848], [6.974, 6.797, 17.31], [1.847, 10.065, 17.109], [9.937, 7.432, 21.898], [1.968, 7.432, 22.103], [2.166, 2.472, 17.796], [9.986, 2.183, 23.857], [7.546, 9.181, 23.907], [7.546, 5.676, 23.912], [6.713, 4.722, 16.356], [6.103, 9.18, 22.385], [4.957, 4.666, 17.497], [3.406, 10.372, 19.242], [2.296, 2.181, 23.918], [6.917, 7.371, 19.227], [8.506, 2.088, 17.913], [0.527, 5.48, 20.23], [2.297, 9.181, 23.917], [0.453, 6.004, 15.362], [3.441, 7.431, 23.495], [7.218, 0.43, 22.091], [4.688, 3.938, 21.907], [1.968, 0.431, 22.105], [6.122, 9.186, 20.249], [0.856, 2.18, 22.386], [7.24, 0.563, 18.537], [5.359, 0.504, 19.568], [5.851, 5.732, 20.204], [9.988, 9.177, 23.857], [8.692, 7.427, 23.484], [8.982, 4.179, 20.023], [7.545, 2.178, 23.906], [1.605, 0.806, 18.682], [3.774, 6.649, 20.104], [0.855, 9.18, 22.386], [3.183, 8.774, 17.866], [7.218, 3.931, 22.092], [4.939, 1.977, 18.086], [8.571, 8.637, 19.413], [3.363, 10.5, 13.27], [7.215, 7.428, 22.099], [3.441, 3.93, 23.494], [9.987, 5.678, 23.854], [8.691, 3.928, 23.482], [4.761, 7.58, 18.706], [4.649, 9.46, 16.572], [4.738, 5.681, 23.869], [8.63, 2.145, 20.126], [2.295, 5.681, 23.914], [5.286, 3.816, 19.236], [0.393, 9.4, 20.197], [7.968, 1.906, 16.055], [4.74, 9.183, 23.863], [6.101, 5.678, 22.39], [3.071, 4.903, 14.748], [8.498, 6.134, 19.787], [3.55, 3.518, 16.28], [4.01, 7.532, 14.243], [7.493, 2.522, 13.824], [7.202, 6.006, 12.258], [5.818, 0.956, 16.138], [2.351, 7.511, 16.451], [3.375, 4.704, 19.684], [5.953, 7.923, 15.647], [7.33, 9.627, 15.022], [2.417, 8.976, 14.662], [7.326, 3.834, 18.395], [9.635, 8.649, 13.764], [3.685, 1.659, 15.183], [1.881, 5.044, 17.378], [10.048, 4.812, 14.037], [2.296, 9.996, 11.354], [10.021, 0.728, 18.371], [5.548, 5.801, 15.096]]}, "structure_after_r2SCAN": {"cell_angstrom": [10.5, 10.5, 29.0], "elements": "Si Si O O Si O Si O Si Si O O O O O O Si O O Si O O Si O O O O O Si O O O O Si O O Si Si O O Si O Si Si O O Si Si O O O O O O Si O O O O O O O Si O O Si O Si Si O O Si O O O Hf Hf O Hf Hf O Hf Hf O O O O O O Hf O O O O O O O O O Hf Hf O O O Hf Hf O O O Hf O O O O Hf O Hf O O Hf Hf O Hf Hf Hf Hf O O O O O Hf O Hf O O O O O Hf O O O Hf O O Lu O Gd Gd Gd O O Gd O Gd O O O O Lu Gd O O", "tags": "10101111000111100010000110110000000110011110001110101001110001100001000111221222111212212211122122212112111212222121112212112121112222112121112211111111111111111111", "positions_angstrom": [[10.208, 1.356, 12.058], [3.743, 7.962, 6.122], [8.248, 4.303, 14.538], [6.683, 7.696, 8.017], [1.417, 5.927, 16.429], [1.363, 8.012, 9.377], [7.899, 10.13, 10.948], [2.724, 5.638, 9.216], [7.82, 4.75, 7.175], [2.595, 2.684, 7.451], [5.491, 1.182, 6.288], [7.388, 7.134, 13.767], [9.76, 6.029, 12.395], [8.574, 0.927, 11.812], [6.399, 10.204, 10.39], [7.615, 5.301, 8.693], [2.109, 6.927, 8.431], [10.08, 1.79, 8.287], [6.318, 6.679, 10.464], [6.416, 6.373, 8.901], [4.412, 10.348, 8.25], [3.906, 3.559, 7.77], [4.159, 0.345, 6.714], [8.926, 9.898, 9.751], [7.738, 9.048, 12.142], [9.396, 4.462, 7.011], [4.148, 2.465, 12.556], [4.025, 0.595, 10.564], [6.806, 7.455, 6.405], [1.114, 6.364, 7.299], [6.284, 1.548, 8.784], [2.072, 2.208, 8.887], [2.573, 7.153, 5.27], [4.028, 4.717, 8.891], [5.128, 5.672, 8.238], [0.239, 2.154, 10.738], [10.251, 8.88, 9.435], [6.64, 1.864, 7.219], [7.368, 5.939, 6.149], [6.554, 3.575, 11.987], [4.316, 1.025, 13.393], [9.947, 2.496, 13.196], [4.34, 5.642, 14.085], [9.496, 8.738, 6.477], [3.752, 9.564, 5.822], [1.523, 3.654, 6.778], [8.11, 8.59, 13.639], [0.704, 1.479, 9.354], [4.465, 3.975, 10.287], [0.493, 5.216, 5.082], [10.023, 8.096, 10.89], [6.892, 3.44, 6.942], [4.74, 5.191, 12.551], [9.544, 8.254, 8.038], [1.056, 6.641, 5.707], [5.955, 2.848, 15.233], [0.847, 10.334, 9.476], [5.917, 0.721, 13.5], [3.296, 7.754, 7.686], [2.926, 1.389, 6.56], [8.011, 1.134, 6.822], [0.725, 0.158, 12.322], [4.919, 3.702, 11.818], [10.473, 7.84, 5.524], [5.292, 7.533, 5.789], [9.605, 1.288, 6.793], [10.063, 10.273, 6.412], [5.25, 0.475, 9.528], [0.107, 3.94, 6.074], [7.954, 8.522, 5.935], [10.096, 2.412, 5.685], [10.441, 7.548, 12.341], [1.382, 1.675, 19.836], [0.298, 6.527, 17.46], [2.155, 3.327, 21.731], [8.874, -0.174, 23.113], [1.698, 3.434, 18.725], [4.873, 6.831, 21.538], [3.628, -0.172, 23.123], [6.289, 1.577, 22.012], [2.474, 7.077, 19.065], [10.434, 6.876, 19.308], [9.276, -0.504, 19.613], [10.125, 3.33, 21.527], [6.07, 1.555, 20.013], [10.124, -0.172, 21.531], [4.924, 1.581, 23.489], [10.181, 3.126, 18.085], [4.874, -0.169, 21.535], [1.041, 5.078, 22.013], [1.534, 7.815, 12.586], [7.256, 6.277, 17.096], [2.142, 9.565, 16.716], [10.123, 6.829, 21.528], [2.154, 6.83, 21.733], [2.355, 2.004, 17.42], [10.172, 1.58, 23.487], [7.732, 8.579, 23.537], [7.731, 5.074, 23.542], [6.902, 4.315, 16.139], [6.289, 8.578, 22.015], [5.17, 4.191, 17.278], [3.499, 9.899, 18.973], [2.481, 1.578, 23.548], [7.103, 6.811, 18.99], [8.742, 1.566, 17.585], [0.716, 4.918, 19.886], [2.482, 8.578, 23.547], [0.7, 5.746, 15.014], [3.626, 6.828, 23.125], [7.403, -0.172, 21.721], [4.874, 3.335, 21.537], [2.154, -0.172, 21.735], [6.278, 8.616, 19.89], [1.041, 1.577, 22.016], [7.496, 0.053, 18.176], [5.546, -0.11, 19.056], [6.04, 5.149, 19.897], [10.173, 8.574, 23.487], [8.878, 6.824, 23.114], [9.145, 3.607, 19.684], [7.73, 1.575, 23.536], [1.813, 0.336, 18.263], [3.977, 6.041, 19.743], [1.04, 8.577, 22.016], [3.409, 8.28, 17.677], [7.404, 3.328, 21.722], [5.094, 1.534, 17.762], [8.732, 8.083, 19.106], [3.438, 10.159, 13.072], [7.4, 6.826, 21.729], [3.626, 3.328, 23.124], [10.172, 5.075, 23.484], [8.877, 3.325, 23.112], [4.961, 6.961, 18.354], [5.124, 9.186, 16.9], [4.923, 5.078, 23.499], [8.868, 1.569, 19.787], [2.48, 5.078, 23.544], [5.475, 3.204, 18.951], [0.555, 8.795, 19.861], [8.143, 1.59, 15.761], [4.925, 8.58, 23.493], [6.286, 5.075, 22.02], [3.27, 4.6, 14.624], [8.682, 5.566, 19.499], [3.771, 3.11, 16.007], [4.183, 7.279, 14.174], [7.574, 2.272, 13.558], [7.308, 5.762, 12.078], [6.026, 0.574, 15.839], [2.599, 7.063, 16.259], [3.549, 4.11, 19.36], [6.169, 7.574, 15.62], [7.455, 9.354, 14.91], [2.404, 8.644, 14.444], [7.527, 3.286, 18.147], [9.737, 8.378, 13.61], [3.88, 1.257, 14.963], [2.03, 4.557, 17.067], [10.173, 4.536, 13.808], [2.388, 9.713, 11.111], [10.246, 0.174, 18.001], [5.722, 5.484, 14.977]]}, "run_times": ["melt and quench of 2 cells with the learned potential PET-MAD, 64 runs (164 atoms): 1,991 to 5,593 s each on 4 vCPUs (AMD EPYC, Intel Xeon).", "r²SCAN relaxation in VASP, 128 runs (164 atoms): 2,190 to 6,919 s each on 16 vCPUs (AMD EPYC, Intel Xeon).", "a step, with no result as it stopped with an error, 8 runs: 3,705 to 4,633 s each on 16 vCPUs (AMD EPYC, Intel Xeon)."]}